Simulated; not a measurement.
{"formula": "CrMn6Al5", "space_group": "Cmmm", "property": "electric field gradients and quadrupole couplings", "method": {"name": "r²SCAN", "program": "dft", "known_error": "In our tests on 74 crystals, none a known magnet or with a U, 83 quadrupole couplings lay typically 10% from the measured ones, but small ones can be far off, and in four salts with nearly degenerate d orbitals Fe's Mössbauer splittings were mostly 1.6 to 3 times too large."}, "notes": ["The gradients are for atoms at rest. Vzz is the tensor's principal value of largest size. A coupling is the size of eQVzz/h, for the isotope's tabulated quadrupole moment Q (Stone, IAEA, INDC(NDS)-0833, 2021). A site's number counts its element's sites in the structure's order.", "The gradients are those of the magnetic state, whose order, uneven filling of the orbitals or slight distortion can give a site a gradient or an asymmetry that the structure's symmetry forbids. Where it makes a site's atoms differ, the largest is given. An NQR line leaves out the hyperfine field of that order, which would split it.", "The remaining notes are on the crystal's structure and ground state.", "r²SCAN puts the magnetic metals Cr, Fe and Co too low in energy beside many of their compounds, so one that has been made can seem unstable, most of all where that element is among its competing phases.", "r²SCAN can give a metal moments that are too large, or that the real one lacks, and can choose the wrong order.", "r²SCAN's large moments on Mn made several metals' volumes over 5% too large in our tests."], "caution": "Some of these results are doubtful; see the notes after them.", "values": {"sites": {"Cr": {"Vzz_1e21_V_per_m2": -2.43, "asymmetry": 0.29, "isotope": "53Cr", "quadrupole_coupling_size_MHz": 8.83, "highest_NQR_line_MHz": 4.48}, "Mn1": {"Vzz_1e21_V_per_m2": 3.71, "asymmetry": 0.71, "isotope": "55Mn", "quadrupole_coupling_size_MHz": 29.6, "highest_NQR_line_MHz": 8.22}, "Mn2": {"Vzz_1e21_V_per_m2": 4.71, "asymmetry": 0.29, "isotope": "55Mn", "quadrupole_coupling_size_MHz": 37.6, "highest_NQR_line_MHz": 11.1}, "Al1": {"Vzz_1e21_V_per_m2": -0.83, "asymmetry": 0.25, "Vzz_axis": "along c", "isotope": "27Al", "quadrupole_coupling_size_MHz": 2.93, "highest_NQR_line_MHz": 0.87}, "Al2": {"Vzz_1e21_V_per_m2": -1.01, "asymmetry": 0.0, "Vzz_axis": "along c", "isotope": "27Al", "quadrupole_coupling_size_MHz": 3.59, "highest_NQR_line_MHz": 1.08}, "Al3": {"Vzz_1e21_V_per_m2": -0.25, "asymmetry": 0.51, "Vzz_axis": "along c", "isotope": "27Al", "quadrupole_coupling_size_MHz": 0.886, "highest_NQR_line_MHz": 0.254}}}, "structure": {"cell": {"a": 3.903, "b": 11.732, "c": 7.164}, "sites": [["Cr", "2a", 0, 0, 0], ["Mn", "4l", 0, 0.5, 0.2497], ["Mn", "8n", 0, 0.1671, 0.2504], ["Al", "2d", 0, 0, 0.5], ["Al", "4i", 0, 0.3351, 0], ["Al", "4j", 0, 0.3341, 0.5]], "relaxed_in": "r²SCAN", "starting_structure": "a calculated one from the Alexandria database"}, "ground_state": {"method": "r²SCAN", "program": "dft", "energy_above_hull_meV_per_atom": 17, "magnetic_order": "antiferromagnetic"}, "notes_on_the_results": {"notes": ["By Löwdin's projections, Al1's p orbital along the axis of Vzz holds 1.02 electrons, and the two across it 0.82 each on average; Al2's p orbital along the axis of Vzz holds 0.94 electrons, and the two across it 0.86 each on average; Al3's p orbital along the axis of Vzz holds 0.92 electrons, and the two across it 0.83 each on average. These counts move charge from anions to cations, so they compare only between sites with like neighbours, and to about 0.03 electron. In our tests an imbalance of under 0.2 electron followed the gradient poorly.", "At Cr, Mn1 and Mn2, a coarser mesh of k-points may change the gradient by up to a quarter, or by 0.04 × 10²¹ V/m² where it is small."]}, "run_times": {"this_property": ["r²SCAN single point with electric field gradients, 2 runs (24 atoms, spin-polarised): 34 s (324 k-points) and 46 s (576 k-points) on 16 vCPUs (AMD EPYC).", "r²SCAN single point (24 atoms, 324 k-points, spin-polarised): 59 s on 16 vCPUs (AMD EPYC).", "Together these used 37 vCPU-minutes."]}}